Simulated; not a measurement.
{"formula": "La4As2P", "space_group": "Cmcm", "property": "electric field gradients and quadrupole couplings", "method": {"name": "r²SCAN+rVV10", "program": "dft", "known_error": "These runs use the DFT code's usual PAW data, as the ground state did."}, "notes": ["The gradients are for atoms at rest. Vzz is the tensor's principal value of largest size. A coupling is the size of eQVzz/h, for the isotope's tabulated quadrupole moment Q (Stone, IAEA, INDC(NDS)-0833, 2021). A site's number counts its element's sites in the structure's order.", "At La1, La2, La3 and P, a coarser mesh of k-points may change the gradient by up to a quarter, or by 0.04 × 10²¹ V/m² where it is small.", "The gradients are those of the magnetic state, whose order, uneven filling of the orbitals or slight distortion can give a site a gradient or an asymmetry that the structure's symmetry forbids. Where it makes a site's atoms differ, the largest is given. An NQR line leaves out the hyperfine field of that order, which would split it."], "caution": "The crystal's structure or ground state is in some doubt; see the notes after the results.", "values": {"sites": {"La1": {"Vzz_1e21_V_per_m2": 22.4, "asymmetry": 0.0, "isotope": "139La", "quadrupole_coupling_size_MHz": 111, "highest_NQR_line_MHz": 23.9}, "La2": {"Vzz_1e21_V_per_m2": 2.88, "asymmetry": 0.22, "isotope": "139La", "quadrupole_coupling_size_MHz": 14.4, "highest_NQR_line_MHz": 3.06}, "La3": {"Vzz_1e21_V_per_m2": 14.0, "asymmetry": 0.21, "isotope": "139La", "quadrupole_coupling_size_MHz": 69.9, "highest_NQR_line_MHz": 14.9}, "As": {"Vzz_1e21_V_per_m2": 1.36, "asymmetry": 0.05, "Vzz_axis": "at 52° to its shortest bond (to La)", "isotope": "75As", "quadrupole_coupling_size_MHz": 10.2, "highest_NQR_line_MHz": 5.1}, "P": {"Vzz_1e21_V_per_m2": 3.37, "asymmetry": 0.41}}}, "structure": {"cell": {"a": 4.237, "b": 14.143, "c": 13.974}, "sites": [["La", "4a", 0, 0, 0], ["La", "4c", 0, 0.4562, 0.25], ["La", "8f", 0, 0.2774, 0.6292], ["As", "8f", 0, 0.36, 0.0623], ["P", "4c", 0, 0.1022, 0.25]], "relaxed_in": "r²SCAN+rVV10", "starting_structure": "a calculated one from the Alexandria database"}, "ground_state": {"method": "r²SCAN+rVV10", "program": "dft", "energy_above_hull_meV_per_atom": 89, "magnetic_order": "antiferromagnetic"}, "notes_on_the_results": {"notes": ["Among the atoms of As, Vzz lies along 2 different directions.", "By Löwdin's projections in the DFT code, As's p orbital along the axis of Vzz holds 1.28 electrons, and the two across it 1.29 each on average. These counts move charge from anions to cations, so they compare only between sites with like neighbours, and to about 0.03 electron. In our tests an imbalance of under 0.2 electron followed the gradient poorly.", "The remaining notes are on the crystal's structure and ground state.", "Only some starts reach its moments, and DFT often gives such a metal moments that the real one lacks, so this one's may not be real."]}, "run_times": {"this_property": ["r²SCAN+rVV10 single point with electric field gradients (14 atoms, 450 k-points, spin-polarised): 11 min on 16 vCPUs (Intel Xeon).", "r²SCAN+rVV10 single point with electric field gradients on a coarser k-mesh as a check (14 atoms, 240 k-points, spin-polarised): 7.6 min on 4 vCPUs (Intel Xeon).", "r²SCAN+rVV10 single point, 2 runs (14 atoms, 240 k-points, spin-polarised): 2.5 to 3.2 min each on 16 vCPUs (AMD EPYC).", "Together these used 5.0 vCPU-hours."]}}